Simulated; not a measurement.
{"formula": "WCrFeAl", "space_group": "F-43m", "property": "orbital make-up of the electronic states", "method": {"name": "r²SCAN, with Löwdin's projections of the states", "program": "our DFT code", "known_error": "In our tests on 61 crystals, our DFT code and VASP agreed within 0.05 eV on a centre and 1 point on a share nine times in ten, but another choice of orbitals often changes a share by 10 to 60% of itself, and typically moves a centre by 0.1 eV, or by 0.3 for an early metal's d and 0.7 for a metal's p."}, "notes": ["Our DFT code projects the states on free atoms' orbitals, made orthogonal by Löwdin's method, and our own script averages over energy, so counts and shares are approximate.", "A shell's centre is the mean energy of the middle 80% of its filled states, over all its element's atoms, and its marks are the means around their 10% and 90% points. Its count includes its share of the bonds, so a formally empty shell has one too.", "Energies are from the Fermi level, and states are counted down to −12 eV, or −17 for W 5d, Cr 3d and Al 3p. A shell may have gaps between its marks, so its centre is a mean and needn't be a level. Weight in a distant band can pull a mark far out, and the centre too.", "Densities of states are of both spins, and are converged to about 5%, except beside narrow peaks and in dips. Those at the Fermi level are averaged over about 0.1 eV, so beside a steep edge they take in its tail.", "The rest of the states lies in shells that aren't named, such as most elements' outer s, or in no orbital, as between the atoms. Most metals' empty p shells aren't projected on, so their neighbours' counts and shares take in part of that weight.", "These states are calculated without spin–orbit coupling, which would split W 5d.", "The remaining notes are on the crystal's structure and ground state.", "r²SCAN puts the magnetic metals Cr, Fe and Co too low in energy beside many of their compounds, so one that has been made can seem unstable, most of all where that element is among its competing phases.", "r²SCAN can give a metal moments that are too large, or that the real one lacks, and can choose the wrong order."], "caution": "The crystal's structure or ground state is in some doubt; see the notes after the results.", "structure": {"cell": {"a": 5.928}, "sites": [["W", "4a", 0, 0, 0], ["Cr", "4c", 0.25, 0.25, 0.25], ["Fe", "4d", 0.75, 0.75, 0.75], ["Al", "4b", 0.5, 0.5, 0.5]], "relaxed_in": "r²SCAN", "starting_structure": "a calculated one from the Open Quantum Materials Database"}, "values": {"filled_shells": {"W 5d": {"electrons_per_atom": 4.9, "centre_eV": -3.04, "lower_mark_eV": -5.2, "upper_mark_eV": -1.2}, "Cr 3d": {"electrons_per_atom": 5.3, "centre_eV": -1.82, "lower_mark_eV": -4.4, "upper_mark_eV": -0.4}, "Fe 3d": {"electrons_per_atom": 6.9, "centre_eV": -2.43, "lower_mark_eV": -4.2, "upper_mark_eV": -0.6}, "Al 3p": {"electrons_per_atom": 2.5, "centre_eV": -3.68, "lower_mark_eV": -6.3, "upper_mark_eV": -1.4}}, "states_at_the_fermi_level_per_eV_per_atom": 0.48, "mean_states_per_eV_per_atom_in_ranges_from_the_fermi_level": {"−1.5 to 0 eV": 0.96, "−0.3 to 0 eV": 0.67, "0 to 0.3 eV": 0.64, "0 to 1.5 eV": 0.68}, "shares_at_the_fermi_level_percent": {"Cr 3d": 41, "Fe 3d": 35, "W 5d": 14, "Al 3p": 3, "the rest": 7}, "states_at_the_fermi_level_per_eV_per_atom_of_its_element": {"W 5d": 0.27, "Cr 3d": 0.81, "Fe 3d": 0.67, "Al 3p": 0.063}}, "ground_state": {"method": "r²SCAN", "program": "our DFT code", "energy_above_hull_meV_per_atom": 195, "magnetic_order": "ferrimagnetic"}, "notes_on_the_results": {"notes": ["Within 1.5 eV of the Fermi level the density of states, per eV and atom and averaged over about 0.1 eV, is highest (1.20) at −1.25 eV. Within 1.5 eV of the Fermi level it is lowest (0.48) at −0.05 eV.", "The remaining notes are on the crystal's structure and ground state.", "In its magnetic order, a distortion strains the crystal by up to 0.8% and shifts atoms by up to 0.06 Å, which is averaged out in the structure that is given."]}, "run_times": {"this_property": ["Our DFT code, r²SCAN single point with density of states (8 atoms, 486 k-points, 2,816-point k-mesh for the density of states, spin-polarised): 1.7 min on 16 vCPUs (Intel Xeon)."]}}